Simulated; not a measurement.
{"formula": "FeAl6", "space_group": "Cmcm", "property": "dilute substitutional solute", "of": {"solute": "P"}, "method": {"name": "r²SCAN supercell, relaxed in a fixed cell and corrected for its strain", "program": "dft", "known_error": "In pure non-magnetic metals, plain r²SCAN missed 22 measured heats of solution by 0.13 eV on average and up to 0.5, 32 changes of volume by 0.6 Å³ and up to 3.8, with transition metals' the worst, and 18 bindings with a vacancy by 0.07 eV and up to 0.2, and all three heats at saturation were 0.3 to 0.7 eV too high; no compound was checked."}, "notes": ["One atom of P took the place of one of Al or Fe in a supercell of 56 atoms that repeats every 9.8 Å, and the atoms were relaxed in the fixed cell. Each of four unlike sites was calculated.", "An element's sites are numbered in the order in which the structure lists them.", "The remaining notes are on the crystal's structure and ground state.", "r²SCAN puts the magnetic metals Cr, Fe and Co too low in energy beside many of their compounds, so one that has been made can seem unstable, most of all where that element is among its competing phases."], "structure": {"cell": {"a": 7.38, "b": 6.408, "c": 8.682}, "sites": [["Fe", "4c", 0, 0.0386, 0.25], ["Al", "8e", 0.1767, 0, 0], ["Al", "8f", 0, 0.3524, 0.0984], ["Al", "8g", 0.1819, 0.7088, 0.25]], "relaxed_in": "r²SCAN", "starting_structure": "a calculated one from the Materials Project"}, "values": {"replaces": "Al", "site": ["Al", "8f", 0, 0.3524, 0.0984], "heat_of_solution_from_its_element_eV": 0.54, "chemical_potential_of_the_replaced_atom_for_that_heat_from_its_element_eV": 0.0, "heat_of_solution_at_saturation_eV": 2.04, "change_of_volume_Å3_per_solute_atom": -2.2}, "ground_state": {"method": "r²SCAN", "program": "dft", "energy_above_hull_meV_per_atom": 6, "magnetic_order": "none"}, "notes_on_the_results": {"notes": ["Its heat of solution on Al2 is 0.54 eV, counted from black P (space group Cmce; measured enthalpies usually start from red P or else from white P, which lies higher). That is for the growth of the host that favours the solute most, with a chemical potential, counted from the element at 0 K, of 0.00 eV for Al, in equilibrium with elemental Al. The heat would be 0.74 eV on Al1, 1.10 eV on Al3 and 1.68 eV on Fe, in the growth that favours each. At saturation the heat on Al2 is 2.04 eV, with chemical potentials, counted from the elements at 0 K, of −1.49 eV for P and 0.00 eV for Al, in equilibrium with elemental Al and solid AlP from the Materials Project. The higher the heat at saturation, the less dissolves.", "With the P on Al2, relaxing moves the nearest atoms: 1 Fe by 0.06 Å inwards; 8 Al by between 0.09 Å inwards and 0.07 Å outwards. The P ends 0.20 Å off the site, and as nearest neighbours has 1 Fe at 2.26 Å and 8 Al at 2.50 to 2.83 Å. By the cell's stress and the host's bulk modulus, each atom of P would shrink the crystal by 2.2 Å³, or 15% of a mean atom's volume. This state has no moments, and no run started with one on the solute.", "On Al1 the P would change the volume by −3.5 Å³, and has 2 Fe at 2.45 Å and 9 Al at 2.62 to 2.92 Å. On Al3 it would change the volume by +1.5 Å³, and has 2 Fe at 2.36 to 2.97 Å and 11 Al at 2.44 to 3.27 Å. On Fe it would change the volume by +12.8 Å³, ends 0.52 Å off the site, and has 6 Al at 2.35 to 2.60 Å.", "No site between the atoms was calculated. Each cell was relaxed again after the P had been pushed 0.3 Å off its place, so that no symmetry could hold it. That gained no more than 0.02 eV. A lower form may still have been missed. Zero-point motion and the entropy of vibrations are left out."]}, "run_times": {"this_property": ["Choice of a supercell: 4 s on 16 vCPUs (AMD EPYC).", "r²SCAN single point (14 atoms, 768 k-points): 10 s on 16 vCPUs (AMD EPYC).", "r²SCAN single point, 10 runs: from 8 s (14 atoms, 768 k-points) to 4.7 min (56 atoms, 192 k-points, spin-polarised) on 16 vCPUs (AMD EPYC), summing to 11 min.", "r²SCAN relaxation in a fixed cell, 13 runs (56 atoms, 3×3×3 k-mesh): from 20 s (4 steps) to 1.7 min (spin-polarised, 7 steps) on 16 vCPUs (AMD EPYC), summing to 8.3 min.", "Together these used 5.3 vCPU-hours.", "Its runs, timed or not, include those on the perfect crystal, but not any shared ones behind its elements' energies and its competing phases."]}}